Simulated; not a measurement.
{"formula": "Ba2YBiO6", "space_group": "R-3", "property": "spin–orbit splittings at the band edges", "method": {"name": "r²SCAN with spin–orbit coupling", "program": "dft", "known_error": "In our tests on 11 semiconductors with no atom heavier than tellurium, r²SCAN's split-off energies were typically 5% under the measured ones (in Carrier and Wei, arXiv:cond-mat/0403409), while its gaps are usually too narrow, and its spin splittings have had only one test against measurement (Sakano et al., arXiv:1205.3005)."}, "notes": ["The bands, and so the gap, were made self-consistent with spin–orbit coupling, with no atom moved.", "The crystal has an inversion, which with time reversal keeps every level twofold, so no band's spins are split.", "Coordinates of k are in the reciprocal axes of the conventional cell.", "The remaining notes are on the crystal's structure and ground state.", "The gap in r²SCAN is typically 20 to 30% too narrow, by our tests."], "values": {"r²SCAN_gap_without_the_coupling_eV": 2.75, "r²SCAN_gap_with_the_coupling_eV": 2.79, "valence_top_at": "zone-boundary point k = (0, 0.5, 1)", "conduction_bottom_at": "zone-boundary point k = (0, 0.5, 1)", "valence_spin_splitting_meV": 0, "valence_spin_splitting_coefficient_α_eV_Å": 0, "conduction_spin_splitting_meV": 0, "conduction_spin_splitting_coefficient_α_eV_Å": 0}, "structure": {"cell": {"a": 6.09, "c": 14.818}, "sites": [["Ba", "6c", 0, 0, 0.2505], ["Y", "3a", 0, 0, 0], ["Bi", "3b", 0, 0, 0.5], ["O", "18f", 0.011, 0.4622, 0.2479]], "relaxed_in": "r²SCAN", "starting_structure": "a calculated one from the Alexandria database"}, "ground_state": {"method": "r²SCAN", "program": "dft", "energy_above_hull_meV_per_atom": 0, "magnetic_order": "none"}, "notes_on_the_results": {"notes": ["Without the coupling, neither edge is a threefold level that lies clear of the other bands, so no split-off energy is given."]}, "run_times": {"this_property": ["r²SCAN+SOC single point with band energies (10 atoms, 4×4×4 k-mesh, with a search for the band edges over many further k-points): 10 s on 16 vCPUs (AMD EPYC)."]}}